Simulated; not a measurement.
{"formula": "GeSiON2", "space_group": "Cm", "property": "band gap", "method": {"name": "HSE06, without phonons or spin–orbit coupling, but for the values that name the coupling", "program": "dft", "known_error": "In our tests on crystals other than halides to which it gave 4 to 6 eV, HSE06 missed 14 measured band gaps by 0.4 eV on average, nearly always too narrow, and 28 edges of absorption by as much, either way."}, "structure": {"cell": {"a": 5.623, "b": 9.077, "c": 4.987, "beta": 90.49}, "sites": [["Ge", "4b", 0, 0.1781, 0], ["Si", "4b", 0.195, 0.3266, 0.4952], ["O", "2a", 0.1119, 0, 0.9485], ["O", "2a", 0.6585, 0, 0.4212], ["N", "4b", 0.2124, 0.2989, 0.8346], ["N", "4b", 0.4633, 0.2734, 0.354]], "relaxed_in": "r²SCAN", "starting_structure": "a calculated one from the Materials Project"}, "values": {"band_gap_eV": 5.26, "gap_type": "direct", "valence_top_at": "Γ", "conduction_bottom_at": "Γ", "least_direct_gap_eV": 5.26, "band_gap_with_spin_orbit_eV": 5.26}, "ground_state": {"method": "r²SCAN", "program": "dft", "energy_above_hull_meV_per_atom": 51, "band_gap_eV": 4.21, "magnetic_order": "none"}, "notes_on_the_results": {"notes": ["Spin–orbit coupling doesn't change the gap in r²SCAN on this structure, and so is taken not to change HSE06's."]}, "run_times": {"this_property": ["HSE06 single point (10 atoms, 48 k-points): 16 s on 16 vCPUs (Intel Xeon Platinum 8259CL).", "r²SCAN+SOC single point with band energies (10 atoms, 72 k-points, with a search for the band edges over many further k-points): 13 s on 16 vCPUs (AMD EPYC).", "Together these used 7.7 vCPU-minutes.", "Of these, the runs added for a study of the band edges with spin–orbit coupling (methods run: r²SCAN+SOC) used 3.5 vCPU-minutes.", "A calculation may also rest on runs that weren't added for it."]}}